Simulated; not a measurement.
{"material": "amorphous SiO₂/largely crystalline HfO₂ with an oxide layer of 50% Lu and 50% Tl", "family": "dipole layers between amorphous silica and largely crystalline hafnia", "design": {"dopant": "Tl", "codopant": "Lu", "share": 50}, "added_cations_1e14_per_cm2": {"Lu": 3.63, "Tl": 3.63}, "method": "Learned potentials made this structure. NEP89 quenched the two films, and PET-MAD relaxed them, and then, with every mass set to 25 u, melted the middle of the stack at 5000 K, held it at 3200 K for 4.5 ps, cooled it to 1400 K in 9 ps and then to 100 K, and relaxed it. r²SCAN at 500 eV (PAW, Γ point, dipole correction) then relaxed it for up to 12 steps, towards 0.12 eV/Å. Atoms tagged 0 stayed where the potentials put them, and those tagged 2 moved as one body. The undoped stacks' and crystalline oxides' values were calculated beforehand in the DFT code, with the same PAW files. A threshold shift is the vacuum step of a blank, which is the same stack with a layer of HfO₂, less this stack's.", "check_against_measurements": "This method missed its check: for six elements, differences between mean shifts were 0.32 V off, where 0.25 was allowed and predicting no change gives 0.44. That supports a large change's direction, and not its size. The other quantities are unchecked. No measured shift was compared for Lu. No measured shift was compared for Tl.", "limits": "There is no silicon channel, gate metal or fixed charge, and the layer was put at the interface by hand. The potentials have no explicit long-range electrostatics. PET-MAD's energies favour large dipoles more than r²SCAN's do, so it probably exaggerates differences between layers. The slab's free faces can set its gap. The melt's height is fixed by an assumed volume for each oxide, which the added thickness mostly repeats.", "note": "This is one small glass. Its step scatters from glass to glass by 0.6 to 1.2 V, depending on the layer, so only the mean of many is a prediction. A state's shares are as the DFT code divides it among the atoms, and another division would give other shares.", "zero_of_the_shifts": "The blank only adds HfO₂ to HfO₂, which should shift nothing, yet its vacuum step lies 0.26 ± 0.05 V from that of the stack with no layer, for an unknown cause. So the zero of these shifts is unsure by about that much, and those from the blank were mostly more negative than the measured ones.", "threshold_shift_of_all_cells_V": {"mean": -0.734, "standard_error": 0.084, "cells": 125, "mean_from_the_stack_with_no_layer": -0.454}, "r2SCAN": {"vacuum_step_hafnia_less_silica_eV": -1.214, "slab_gap_eV": 3.503, "highest_filled_state_shares": {"Si": 0.0, "O": 0.53, "Hf": 0.02, "Lu": 0.03, "Tl": 0.42}, "lowest_empty_state_shares": {"Si": 0.01, "O": 0.41, "Hf": 0.24, "Lu": 0.02, "Tl": 0.31}, "threshold_shift_V": -0.266, "largest_force_left_eV_per_angstrom": 0.112, "dopants": {"Lu": {"effective_coordination_number": 4.41, "oxygen_bond_angstrom": 2.152, "share_of_its_oxygens_on_Si": 0.56, "share_of_its_oxygens_on_Hf": 0.44}, "Tl": {"effective_coordination_number": 2.85, "oxygen_bond_angstrom": 2.617, "share_of_its_oxygens_on_Si": 0.25, "share_of_its_oxygens_on_Hf": 0.67}}, "Si_O_Si_bridges": 44, "oxygens_on_one_Si": 8, "O_O_bonds": 0}, "structure_from_the_learned_potentials": {"cell_angstrom": [10.5, 10.5, 29.0], "elements": "Si O Si O O O O O O Si O O Si O O O Si O O O Si O O O Si O O O O O Si O Si Si Si Si Si Si O O O O O Si Si O O O Si O O Si O Si Si O O Si O Si O O O O Si O O O O O Si O O Hf O O O O O O O O Hf Hf O Hf O O Hf O O O O O O O O O Hf Hf Hf Hf Hf Hf Hf O Hf O O O O O Hf Hf Hf Hf O O O Hf O O O Hf O O O Hf O O O O O Hf Hf O O O O Hf O Hf O O Lu Lu O O Tl Tl O O O O Tl Lu Tl O O Lu", "tags": "0010100110000100011111110000010100001110001101101101011001100100011011102112212211121121212121122212121112211112112122112222112222121221121212211111111111111111", "positions_angstrom": [[4.132, 8.754, 5.857], [2.688, 8.373, 5.156], [8.148, 9.972, 12.743], [7.721, 10.191, 6.219], [6.198, 6.706, 11.459], [3.812, 10.216, 6.465], [1.936, 1.716, 5.976], [4.142, 2.472, 10.212], [2.292, 0.188, 10.306], [5.612, 3.394, 6.569], [0.353, 2.418, 8.066], [10.269, 0.332, 6.572], [8.254, 7.881, 8.393], [9.291, 2.67, 10.268], [8.756, 3.938, 7.828], [3.432, 5.638, 8.276], [9.342, 2.672, 8.659], [2.774, 2.871, 12.862], [8.431, 10.134, 14.313], [6.314, 4.473, 13.062], [3.25, 9.373, 10.529], [6.17, 4.144, 10.535], [8.148, 2.583, 12.62], [1.834, 6.466, 10.291], [0.407, 1.832, 6.527], [3.043, 1.366, 8.245], [9.001, 9.326, 8.376], [4.945, 4.82, 6.146], [0.233, 7.231, 5.477], [0.748, 7.311, 12.652], [9.237, 6.753, 5.916], [3.446, 8.238, 9.391], [8.638, 3.799, 6.201], [2.546, 6.866, 8.901], [3.883, 5.871, 6.721], [1.753, 7.31, 6.003], [2.114, 6.956, 11.881], [7.515, 3.491, 13.809], [6.747, 9.248, 10.329], [9.83, 2.774, 5.7], [2.514, 5.866, 5.825], [5.71, 3.415, 8.174], [0.768, 4.539, 12.289], [1.43, 3.116, 12.018], [7.04, 8.724, 6.0], [6.428, 1.469, 10.145], [1.684, 2.733, 10.423], [8.46, 1.379, 8.181], [5.62, 2.864, 9.713], [9.066, 0.312, 11.703], [4.424, 7.41, 6.746], [7.264, 7.868, 11.026], [5.634, 8.903, 5.195], [6.806, 5.17, 11.603], [9.325, 1.937, 11.721], [9.16, 6.843, 7.539], [8.917, 5.226, 5.488], [2.754, 1.699, 9.801], [8.158, 7.242, 9.846], [3.354, 1.25, 6.677], [6.888, 8.104, 7.521], [3.199, 6.068, 12.659], [7.098, 3.296, 5.904], [4.581, 2.198, 6.165], [8.854, 0.055, 7.331], [6.63, 0.112, 12.516], [6.711, 2.597, 14.854], [1.863, 7.658, 7.623], [4.552, 10.212, 10.978], [2.738, 8.521, 11.805], [6.084, 0.096, 10.95], [8.114, 7.74, 5.253], [9.09, 1.551, 23.79], [8.838, 3.334, 19.677], [7.865, 5.132, 20.199], [6.281, 1.548, 23.84], [9.091, 5.053, 23.788], [8.156, 8.47, 20.072], [1.351, 3.299, 22.029], [3.847, 8.549, 23.791], [10.452, 4.898, 16.841], [0.45, 7.061, 18.954], [3.81, 10.462, 19.665], [10.386, 10.298, 23.417], [4.457, 10.127, 14.754], [3.521, 3.23, 19.594], [3.842, 1.556, 23.786], [4.964, 1.74, 19.576], [7.719, 1.55, 22.317], [3.038, 10.012, 17.898], [3.882, 6.798, 21.831], [3.027, 8.499, 20.104], [9.097, 8.551, 23.791], [5.717, 9.909, 19.083], [2.734, 6.751, 17.957], [3.838, 5.053, 23.792], [6.28, 5.049, 23.841], [3.876, 3.306, 21.831], [6.904, 8.493, 18.309], [5.136, 6.8, 23.417], [8.687, 5.601, 16.188], [2.47, 5.051, 22.315], [6.623, 1.257, 18.568], [9.174, 6.642, 19.712], [5.652, 3.711, 16.703], [6.602, 3.3, 22.028], [10.388, 6.8, 23.413], [5.623, 1.541, 16.86], [4.196, 4.064, 15.475], [2.569, 1.473, 20.227], [0.263, 2.016, 12.44], [9.128, 3.298, 21.834], [1.276, 5.203, 18.299], [1.575, 8.608, 18.075], [7.718, 5.05, 22.317], [3.899, 6.738, 19.612], [9.13, 10.298, 21.833], [1.032, 5.05, 23.838], [9.145, 7.001, 14.906], [9.439, 0.075, 19.724], [1.031, 1.549, 23.844], [6.288, 8.551, 23.843], [6.605, 10.299, 22.025], [5.131, 3.3, 23.415], [2.124, 3.408, 18.173], [5.622, 7.118, 18.852], [6.606, 6.801, 22.03], [5.138, 10.298, 23.415], [1.355, 10.3, 22.029], [3.881, 10.296, 21.834], [8.488, 7.128, 17.717], [9.131, 6.801, 21.831], [7.59, 3.041, 18.094], [2.474, 8.551, 22.317], [2.467, 1.55, 22.318], [7.822, 1.526, 20.265], [6.783, 5.245, 16.277], [1.357, 6.802, 22.023], [2.721, 5.102, 20.158], [10.382, 3.298, 23.417], [8.222, 10.354, 18.104], [7.723, 8.55, 22.318], [1.038, 8.548, 23.84], [0.549, 9.648, 19.37], [6.286, 0.364, 15.147], [9.032, 8.818, 15.949], [8.712, 4.385, 14.446], [8.13, 8.386, 12.319], [0.206, 2.21, 16.77], [1.257, 9.766, 13.506], [8.368, 5.326, 11.685], [6.814, 9.016, 16.351], [4.803, 4.231, 18.442], [10.134, 1.859, 19.198], [4.428, 7.831, 15.31], [9.831, 5.817, 13.036], [3.013, 1.078, 15.831], [0.545, 8.976, 16.462], [10.288, 4.756, 19.589], [4.039, 4.366, 13.475]]}, "structure_after_r2SCAN": {"cell_angstrom": [10.5, 10.5, 29.0], "elements": "Si O Si O O O O O O Si O O Si O O O Si O O O Si O O O Si O O O O O Si O Si Si Si Si Si Si O O O O O Si Si O O O Si O O Si O Si Si O O Si O Si O O O O Si O O O O O Si O O Hf O O O O O O O O Hf Hf O Hf O O Hf O O O O O O O O O Hf Hf Hf Hf Hf Hf Hf O Hf O O O O O Hf Hf Hf Hf O O O Hf O O O Hf O O O Hf O O O O O Hf Hf O O O O Hf O Hf O O Lu Lu O O Tl Tl O O O O Tl Lu Tl O O Lu", "tags": "0010100110000100011111110000010100001110001101101101011001100100011011102112212211121121212121122212121112211112112122112222112222121221121212211111111111111111", "positions_angstrom": [[4.132, 8.754, 5.857], [2.688, 8.373, 5.156], [7.982, 9.992, 12.728], [7.721, 10.191, 6.219], [6.088, 6.711, 11.386], [3.812, 10.216, 6.465], [1.936, 1.716, 5.976], [4.054, 2.51, 10.205], [2.179, 0.176, 10.249], [5.612, 3.394, 6.569], [0.353, 2.418, 8.066], [10.269, 0.332, 6.572], [8.254, 7.881, 8.393], [9.235, 2.674, 10.262], [8.756, 3.938, 7.828], [3.432, 5.638, 8.276], [9.342, 2.672, 8.659], [2.656, 2.797, 12.84], [8.199, 10.169, 14.304], [6.161, 4.49, 13.011], [3.136, 9.369, 10.518], [6.096, 4.141, 10.51], [7.984, 2.571, 12.555], [1.766, 6.46, 10.252], [0.407, 1.832, 6.527], [3.043, 1.366, 8.245], [9.001, 9.326, 8.376], [4.945, 4.82, 6.146], [0.233, 7.231, 5.477], [0.627, 7.248, 12.623], [9.237, 6.753, 5.916], [3.428, 8.226, 9.403], [8.638, 3.799, 6.201], [2.546, 6.866, 8.901], [3.883, 5.871, 6.721], [1.753, 7.31, 6.003], [2.002, 6.939, 11.843], [7.295, 3.438, 13.744], [6.621, 9.244, 10.287], [9.83, 2.774, 5.7], [2.514, 5.866, 5.825], [5.71, 3.415, 8.174], [0.658, 4.494, 12.285], [1.31, 3.067, 12.008], [7.04, 8.724, 6.0], [6.322, 1.45, 10.1], [1.587, 2.703, 10.415], [8.46, 1.379, 8.181], [5.544, 2.863, 9.699], [8.915, 0.311, 11.688], [4.424, 7.41, 6.746], [7.16, 7.876, 10.991], [5.634, 8.903, 5.195], [6.695, 5.185, 11.573], [9.199, 1.931, 11.707], [9.16, 6.843, 7.539], [8.917, 5.226, 5.488], [2.682, 1.693, 9.792], [8.122, 7.273, 9.853], [3.354, 1.25, 6.677], [6.888, 8.104, 7.521], [3.096, 6.06, 12.618], [7.098, 3.296, 5.904], [4.581, 2.198, 6.165], [8.854, 0.055, 7.331], [6.463, 0.115, 12.484], [6.415, 2.533, 14.71], [1.863, 7.658, 7.623], [4.422, 10.229, 10.966], [2.585, 8.514, 11.772], [5.954, 0.088, 10.907], [8.114, 7.74, 5.253], [8.618, 1.422, 23.671], [8.332, 3.2, 19.566], [7.411, 5.014, 20.104], [5.809, 1.419, 23.721], [8.619, 4.924, 23.668], [7.674, 8.348, 19.952], [0.879, 3.171, 21.909], [3.374, 8.42, 23.672], [10.214, 4.948, 16.54], [0.062, 6.922, 18.95], [3.367, 10.34, 19.547], [9.913, 10.169, 23.297], [4.091, 10.158, 14.514], [3.056, 3.112, 19.476], [3.369, 1.427, 23.667], [4.493, 1.63, 19.364], [7.246, 1.421, 22.198], [2.59, 9.914, 17.796], [3.41, 6.67, 21.712], [2.582, 8.362, 19.975], [8.625, 8.422, 23.671], [5.273, 9.783, 18.957], [2.317, 6.649, 17.83], [3.366, 4.924, 23.672], [5.808, 4.92, 23.722], [3.404, 3.178, 21.712], [6.447, 8.358, 18.172], [4.663, 6.671, 23.298], [8.374, 5.589, 16.074], [1.998, 4.922, 22.196], [6.167, 1.087, 18.412], [8.735, 6.523, 19.596], [5.306, 3.665, 16.712], [6.129, 3.171, 21.908], [9.916, 6.671, 23.293], [5.227, 1.472, 16.696], [3.874, 3.997, 15.448], [2.124, 1.351, 20.113], [0.13, 1.988, 12.444], [8.655, 3.17, 21.714], [0.865, 5.118, 18.126], [1.167, 8.493, 18.008], [7.246, 4.921, 22.197], [3.46, 6.581, 19.487], [8.658, 10.169, 21.714], [0.56, 4.922, 23.719], [8.776, 7.014, 14.821], [8.97, -0.066, 19.62], [0.559, 1.42, 23.725], [5.815, 8.422, 23.723], [6.132, 10.17, 21.906], [4.659, 3.171, 23.295], [1.681, 3.293, 18.045], [5.174, 7.006, 18.718], [6.134, 6.672, 21.911], [4.666, 10.169, 23.296], [0.882, 10.171, 21.909], [3.409, 10.168, 21.715], [8.099, 7.064, 17.623], [8.659, 6.672, 21.711], [7.097, 2.916, 17.994], [2.002, 8.422, 22.198], [1.995, 1.422, 22.198], [7.311, 1.375, 20.135], [6.484, 5.131, 16.219], [0.885, 6.673, 21.904], [2.228, 4.977, 20.045], [9.909, 3.17, 23.298], [7.811, 10.208, 17.948], [7.251, 8.421, 22.199], [0.566, 8.42, 23.721], [0.074, 9.514, 19.266], [5.931, 0.325, 14.977], [8.643, 8.822, 15.938], [8.48, 4.319, 14.408], [7.972, 8.411, 12.306], [-0.181, 2.08, 16.718], [1.038, 9.698, 13.488], [8.255, 5.339, 11.681], [6.359, 8.951, 16.216], [4.351, 4.221, 18.402], [9.655, 1.728, 19.146], [4.053, 7.881, 15.172], [9.708, 5.767, 13.067], [2.698, 1.175, 15.648], [0.169, 8.852, 16.383], [9.723, 4.612, 19.218], [3.895, 4.324, 13.448]]}, "run_times": ["melt and quench of 2 cells with the learned potential PET-MAD, 64 runs (160 atoms): 1,968 to 5,215 s each on 4 vCPUs (AMD EPYC, Intel Xeon).", "r²SCAN relaxation, 125 runs (160 atoms): 128 to 1,288 s each on 16 vCPUs (AMD EPYC, Intel Xeon).", "HSE06 single point, 4 runs (160 atoms): 514 to 918 s each on 16 vCPUs (AMD EPYC, Intel Xeon)."]}